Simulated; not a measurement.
{"formula": "Mg2InVN4", "space_group": "Pmn2_1", "property": "dielectric response", "method": {"name": "r²SCAN perturbation theory, at 0 K", "program": "dft", "known_error": "In our tests against measurements, in r²SCAN, electronic permittivities over 5, in transition metals' compounds, were typically 16% too high (12 crystals), and static ones under 20 in those compounds were 13% off (10, mostly measured at room temperature)."}, "notes": ["The indices and the reflectance, at normal incidence, hold well below the gap and above the vibrations, and the polarisability is by Clausius and Mossotti's relation. A single permittivity is a mean over directions, and the single index and the reflectance follow from the mean electronic permittivity. The principal indices are listed lowest first, and the birefringence is their spread.", "Tensors have x along a and y in the plane of a and b, and a Born tensor is that of the atom at its site's listed position, with a row for each direction of the field. An element's sites are numbered in the structure's order.", "The listed frequencies are harmonic, at Γ and transverse, with each degenerate set given once. Stability away from Γ wasn't calculated.", "The static permittivity is for a cell that keeps its shape, so it leaves out any part from a piezoelectric strain.", "The remaining notes are on the crystal's structure and ground state.", "The gap in r²SCAN is typically 20 to 30% too narrow, by our tests."], "caution": "Some of these results are doubtful; see the notes after them.", "values": {"static_permittivity": 11.8, "electronic_permittivity": 5.81, "ionic_permittivity": 6.02, "refractive_index": 2.41, "principal_refractive_indices": [2.247, 2.454, 2.52], "birefringence": 0.272, "reflectance_below_the_gap": 0.171, "electronic_polarisability_Å3_per_formula_unit": 15.1, "static_permittivity_tensor": [[12.9, 0, 0], [0, 9.28, 0], [0, 0, 13.3]], "electronic_permittivity_tensor": [[6.35, 0, 0], [0, 5.05, 0], [0, 0, 6.02]], "born_charges_e": [{"site": "Mg", "mean": 2.11, "tensor": [[1.74, 0.19, -0.2], [-0.13, 2.43, -0.13], [0.31, 0.32, 2.14]]}, {"site": "In", "mean": 3.11, "tensor": [[3.81, 0, 0], [0, 2.12, -0.14], [0, 0.81, 3.4]]}, {"site": "V", "mean": 3.25, "tensor": [[3.9, 0, 0], [0, 2.35, 0.21], [0, -0.92, 3.5]]}, {"site": "N1", "mean": -2.47, "tensor": [[-1.62, 0, 0], [0, -3.3, 0.65], [0, 1.2, -2.49]]}, {"site": "N2", "mean": -2.58, "tensor": [[-1.46, 0, 0], [0, -1.53, -0.22], [0, -0.04, -4.75]]}, {"site": "N3", "mean": -2.76, "tensor": [[-4.06, -1.18, -0.82], [-0.6, -2.26, -0.42], [-0.53, -0.25, -1.97]]}], "infrared_active_frequencies_cm-1": [117, 127, 171, 189, 199, 212, 236, 261, 307, 313, 336, 344, 357, 362, 376, 381, 457, 459, 478, 488, 497, 522, 530, 534, 538, 552, 557, 559, 653, 672, 697, 711, 752, 808, 816], "permittivity_that_each_adds": [0.02, 0.0, 0.35, 0.42, 0.08, 0.01, 0.02, 0.01, 0.01, 0.19, 0.57, 0.17, 0.61, 0.2, 0.02, 0.09, 0.03, 0.05, 0.0, 0.0, 0.43, 0.11, 0.09, 0.0, 0.17, 0.21, 0.01, 0.01, 1.1, 0.08, 0.61, 0.16, 0.16, 0.01, 0.0], "other_optical_frequencies_cm-1": [104, 178, 236, 282, 312, 452, 470, 530, 554, 701], "highest_polar_longitudinal_frequency_cm-1": 841}, "structure": {"cell": {"a": 6.659, "b": 5.797, "c": 5.313}, "sites": [["Mg", "4b", 0.2481, 0.1677, 0], ["In", "2a", 0, 0.3444, 0.4987], ["V", "2a", 0, 0.6735, 0.9933], ["N", "2a", 0, 0.3722, 0.0898], ["N", "2a", 0, 0.6846, 0.6562], ["N", "4b", 0.2236, 0.8234, 0.1064]], "relaxed_in": "r²SCAN", "starting_structure": "a calculated one from the Alexandria database"}, "ground_state": {"method": "r²SCAN", "program": "dft", "energy_above_hull_meV_per_atom": 10, "magnetic_order": "none"}, "notes_on_the_results": {"notes": ["The k-mesh may be coarse for the vibrations. It wasn't refined further, since a small error in their forces would change the static permittivity by under 4%.", "Of the 6.02 that the ions add to the mean permittivity, 1.10 comes from the vibration at 653 cm⁻¹ (kinetic energy 70% N and 30% V), 0.61 from that at 357 cm⁻¹ (68% Mg, 15% N and 12% V) and 0.61 from that at 697 cm⁻¹ (77% N and 23% V). The lowest vibration that adds 0.1 or more is at 171 cm⁻¹ (44% In, 30% Mg and 20% N), and adds 0.35. The polar vibrations' mean frequency, weighted by what each adds and taken over inverse squares, is 343 cm⁻¹.", "The lowest optical vibration's kinetic energy is 81% In, and the highest one's 98% N."]}, "run_times": {"this_property": ["r²SCAN DFPT Γ-point phonons, permittivity and Born charges with their ground state (16 atoms, 72 k-points, further k-points of its own for the field's response): 56 s on 16 vCPUs (Intel Xeon)."]}}